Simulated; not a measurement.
{"formula": "LuVO4", "space_group": "I4_1/amd", "property": "the optical frequencies, with the atoms that move in each", "method": {"name": "lattice dynamics at Γ, starting from the crystal as relaxed in PBE+U (U = 2.4 eV on V)", "program": "our DFT code", "run_in": "PBE+U", "as_run": ["Our DFT code calculated the vibrations at Γ by perturbation theory in PBE+U, for the relaxed crystal."], "in_general": "The harmonic frequencies at the zone centre of the primitive cell are calculated in the ground state's own method and magnetic order, for a metal or an insulator. They leave out the longitudinal shift, anharmonicity and the rest of the zone, so they can't show that a crystal is stable. Against 15 or more crystals' measurements, r²SCAN's and HSE06's highest frequency was typically 2 or 3% off, more if soft. Our DFT code gives the force constants, or VASP the forces on displaced atoms, from which our own scripts take them. The scripts impose the crystal's symmetry and the acoustic sum rule, and find the modes."}, "notes": ["Our DFT code calculated the vibrations at Γ by perturbation theory in PBE+U, for the relaxed crystal."], "values": {"lowest_optical_vibration_at_Γ_in_cm⁻¹": 99, "highest_vibration_at_Γ_without_the_longitudinal_shift_in_cm⁻¹": 882}, "structure": {"origin_choice": 2, "cell": {"a": 7.091, "c": 6.267}, "sites": [["Lu", "4a", 0, 0.75, 0.125], ["V", "4b", 0, 0.25, 0.375], ["O", "16h", 0, 0.0634, 0.1995]], "relaxed_in": "PBE+U (U = 2.4 eV on V)", "starting_structure": "a measured one from the Crystallography Open Database"}, "notes_on_the_results": {"notes": ["Optical vibrations at Γ in cm⁻¹, each with the element that has the largest share of its kinetic energy: 99 (×2, 86% Lu), 104 (100% O), 106 (98% Lu), 155 (×2, 84% O), 169 (×2, 35% Lu), 173 (51% O), 184 (100% O), 226 (×2, 95% O), 229 (×2, 52% O), 255 (52% O), 258 (100% O), 304 (×2, 82% O), 346 (100% O), 359 (100% O), 382 (×2, 86% O), 425 (64% O), 435 (100% O), 468 (79% O), 764 (×2, 68% O), 793 (63% O), 805 (69% O), 820 (×2, 71% O), 863 (100% O), 882 (100% O). In a polar crystal these are the transverse frequencies.", "Each element's frequency in cm⁻¹, if one of its atoms moved in every primitive cell, all in step, with the other atoms held, as a root mean square over sites and directions: Lu 122, V 495 and O 484. The root mean square of all the frequencies at Γ, with the three acoustic ones as zero, is 446 cm⁻¹."]}, "run_times": {"this_calculation": ["Our DFT code, PBE+U DFPT Γ-point phonons with their ground state (12 atoms, 5×5×5 k-mesh): 34 s on 16 vCPUs (AMD EPYC)."]}}